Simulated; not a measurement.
{"formula": "(NH3OH)3PO4", "space_group": "R3c", "property": "relaxed structure and formation energy", "method": {"name": "r²SCAN+rVV10", "program": "dft", "known_error": "On molecular and organic crystals with hydrogen in our tests, none with a Hubbard U, it put 14 formation energies 0.1 eV per atom below their measured enthalpies, and made volumes 5% too small, on average. Its competing phases and elements may have used any of our builds. Put on one zero, their energies agreed within 0.13 meV per atom in nine of ten, but about one magnetic run in fifty ended in another state."}, "notes": ["A learned potential took the relaxation's first steps, and DFT finished it. No distortion of lower symmetry was looked for, except any that an order of spins or orbitals brings, so the crystal may be unstable against one.", "The hull is built from a list of measured and predicted phases of these elements, in the same method. Most of those were relaxed by a learned potential and then loosely by DFT, which in a few left the potential's cell as it was.", "The formation energy leaves out zero-point energy, which matters with so much hydrogen, and in our tests those of compounds rich in N–H bonds lay 0.06 to 0.19 eV per atom below their measured enthalpies.", "The cohesive energy is relative to free atoms, and not to free molecules.", "A label such as H1 counts that element's sites, in the structure's order.", "Our list of phases has no other structure of this formula, so none was compared.", "In a crystal of molecules, the gap in r²SCAN+rVV10 was typically 35 to 45% narrower than by G₀W₀ in our tests."], "values": {"formation_energy_eV_per_atom": -0.857, "energy_above_hull_meV_per_atom": 241, "cohesive_energy_eV_per_atom": 3.72, "band_gap_eV": 5.81, "gap_is_direct": false, "least_direct_gap_eV": 5.89, "density_g_per_cm3": 1.86, "volume_Å3_per_atom": 7.66, "magnetic_order": "none", "dimensions_of_bonding": 0, "is_polar": true, "nearest_neighbours_Å": {"H–O": 1.03, "N–H": 1.03, "P–O": 1.54}, "neighbours": {"N": "3 H (1 at 1.03 and 2 at 1.05 Å) and 1 O at 1.41 Å", "H1": "1 N at 1.03 Å, facing 1 O at 2.09 Å (N–H···O 128°)", "H2 and H4": "1 N at 1.05 Å, facing 1 O at 1.64 to 1.73 Å (N–H···O 164 to 169°)", "H3": "1 O at 1.03 Å, facing 1 O at 1.49 Å (O–H···O 179°)", "P": "4 O (1 at 1.54 and 3 at 1.55 Å)", "O1": "1 P at 1.54 Å", "O2": "1 H at 1.03 Å and 1 N at 1.41 Å", "O3": "1 H at 1.49 Å (bonded to another atom) and 1 P at 1.55 Å"}, "lowest_mixture_of_other_formulas": [{"formula": "NH4H2PO4", "space_group": "Fdd2", "share_of_atoms": 0.522, "formation_energy_eV_per_atom": -1.296, "structure_is_from": "the Materials Project"}, {"formula": "H2O", "space_group": "R-3", "share_of_atoms": 0.391, "formation_energy_eV_per_atom": -1.067, "structure_is_from": "the Materials Project"}, {"formula": "N2", "space_group": "P4_2/mnm", "share_of_atoms": 0.087, "formation_energy_eV_per_atom": -0.047, "structure_is_from": "the Materials Project"}], "energy_above_that_mixture_meV_per_atom": 241}, "structure": {"cell": {"a": 10.578, "c": 10.915}, "sites": [["N", "18b", 0.0668, 0.5188, 0], ["H", "18b", 0.0555, 0.2643, 0.4057], ["H", "18b", 0.0619, 0.1705, 0.2818], ["H", "18b", 0.1464, 0.4575, 0.6064], ["H", "18b", 0.1542, 0.3612, 0.2798], ["P", "6a", 0, 0, 0.0766], ["O", "6a", 0, 0, 0.2181], ["O", "18b", 0.0267, 0.2735, 0.8795], ["O", "18b", 0.1578, 0.0637, 0.5286]], "relaxed_in": "r²SCAN+rVV10", "before_relaxation": {"source": "a calculated one from the Materials Cloud three-dimensional crystals database, as copied in the data set Massive Atomic Diversity", "space_group": "R3c", "cell": {"a": 10.569, "c": 11.005}, "sites": [["N", "18b", 0.0669, 0.5216, 0], ["H", "18b", 0.0589, 0.2675, 0.4062], ["H", "18b", 0.0616, 0.1685, 0.2822], ["H", "18b", 0.1488, 0.4571, 0.6078], ["H", "18b", 0.1576, 0.3622, 0.2785], ["P", "6a", 0, 0, 0.077], ["O", "6a", 0, 0, 0.2184], ["O", "18b", 0.0231, 0.2715, 0.8783], ["O", "18b", 0.1595, 0.0669, 0.529]]}}, "notes_on_the_results": {"notes": ["The strongest bonds, judged by their lengths, form separate NH₃OH and PO₄ groups, and the shortest contact between those is H–O at 1.49 Å. Between atoms other than H it is O–O at 2.52 Å.", "The formation energy is relative to N₂ molecules, H₂ molecules, black P (measured enthalpies usually start from red P or else from white P, which lies higher) and O₂ molecules.", "No moments survive from a start with parallel spins.", "The band gap is indirect, from the zone-boundary point k = (0.5, 0.5, 0) to Γ. The least direct gap lies at Γ. Here k is in the reciprocal axes of the conventional cell."]}, "run_times": {"relaxation_and_ground_state": ["The learned potential PET-MAD, first guess at the structure, which DFT may not use (46 atoms): 25 s on 4 vCPUs (AMD EPYC).", "r²SCAN+rVV10 single point (46 atoms, 32 k-points, spin-polarised): 10 s on 16 vCPUs (Intel Xeon).", "r²SCAN+rVV10 relaxation, 2 runs (46 atoms): 20 s (128 k-points, 2 steps) and 23 s (32 k-points, 10 steps) on 16 vCPUs (Intel Xeon).", "r²SCAN+rVV10 single point with band energies, 2 runs (46 atoms, 54 k-points): 8 s (bands at 8 k-points) and 17 s (bands at 28 k-points) on 16 vCPUs (Intel Xeon).", "Together these used 22 vCPU-minutes."]}}